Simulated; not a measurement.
{"formula": "BaRhAg2In4", "space_group": "R-3m", "property": "plasma frequency and Fermi velocity", "method": {"name": "r²SCAN", "program": "The DFT code and BoltzTraP2 26.3.1", "known_error": "In our tests on 28 metals, its plasma frequencies missed the measured ones by 13% in the median and were mostly too high, most of all in the magnets Fe and FeSn, at 1.7 and 2.6 times the measured."}, "notes": ["BoltzTraP2 interpolated the bands from 132 irreducible k-points. The sums over the Fermi surface are at 300 K, without spin–orbit coupling. The plasma frequency is Drude's, unscreened. All electrons are taken to have one mean free path λ, which isn't calculated. Correlations that make electrons heavier are left out."], "values": {"plasma_frequency_eV": 4.71, "rms_fermi_velocity_1e5_m_per_s": 7.75, "resistivity_times_mean_free_path_1e-16_ohm_m2": 17.6, "lowest_plasma_frequency_eV": 1.68, "highest_plasma_frequency_eV": 5.64, "resistivity_times_mean_free_path_along_best_axis_1e-16_ohm_m2": 12.4, "resistivity_times_mean_free_path_along_worst_axis_1e-16_ohm_m2": 120}, "structure": {"cell": {"a": 4.648, "c": 31.235}, "sites": [["Ba", "3a", 0, 0, 0], ["Rh", "3b", 0, 0, 0.5], ["Ag", "6c", 0, 0, 0.2325], ["In", "6c", 0, 0, 0.1378], ["In", "6c", 0, 0, 0.4088]], "relaxed_in": "r²SCAN", "starting_structure": "a calculated one from the Alexandria database"}, "ground_state": {"method": "r²SCAN", "program": "dft", "energy_above_hull_meV_per_atom": 96, "magnetic_order": "none"}, "notes_on_the_results": {"notes": ["The plasma frequency is 5.64 eV in the ab plane and 1.68 along c, with a root mean square of 4.71. On their own k-mesh, these sums have 0.34 states per eV and atom at the Fermi level.", "The resistivity times λ is 12.4 × 10⁻¹⁶ Ω m² in the ab plane and 120 along c, with a harmonic mean of 17.6."]}, "run_times": {"this_property": ["r²SCAN single point with band energies (8 atoms, 338 k-points, bands at 50 k-points): 28 s on 4 vCPUs (Intel Xeon).", "r²SCAN single point with band energies, 2 runs (8 atoms, 338 k-points): 8 s (bands at 132 k-points) and 18 s (bands at 320 k-points) on 16 vCPUs (AMD EPYC).", "BoltzTraP2, band interpolation and Boltzmann transport, 2 runs (8 atoms, 6 bands): 9 s (50 irreducible k-points) and 9 s (132 irreducible k-points) on 4 vCPUs (AMD EPYC).", "Together these used 10 vCPU-minutes."]}}